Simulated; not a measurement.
{"formula": "Ir3PdAl4", "space_group": "P4/mmm", "property": "Mössbauer parameters", "of": {"nucleus": "193Ir"}, "method": {"name": "r²SCAN", "program": "dft", "known_error": "These runs use's own PAW data, which differ from the ground state's."}, "notes": ["Spin–orbit coupling is left out, which can move the gradients at and beside Ir. In our tests it moved some heavy elements' by next to nothing, and Bi's in Bi₂Se₃ by over half."], "caution": "Some of these results are doubtful; see the notes after them.", "structure": {"cell": {"a": 4.277, "c": 5.95}, "sites": [["Ir", "1a", 0, 0, 0], ["Ir", "1b", 0, 0, 0.5], ["Ir", "1c", 0.5, 0.5, 0], ["Pd", "1d", 0.5, 0.5, 0.5], ["Al", "4i", 0, 0.5, 0.2504]], "relaxed_in": "r²SCAN", "starting_structure": "a calculated one from the Alexandria database"}, "values": {"sites": {"Ir1": {"isomer_shift_mm_per_s": -0.67, "quadrupole_splitting_mm_per_s": -0.46, "Vzz_1e21_V_per_m2": -2.96, "asymmetry": 0, "Vzz_axis": "along c"}, "Ir2": {"isomer_shift_mm_per_s": 0.02, "quadrupole_splitting_mm_per_s": -0.24, "Vzz_1e21_V_per_m2": -1.56, "asymmetry": 0, "Vzz_axis": "along c"}, "Ir3": {"isomer_shift_mm_per_s": -0.36, "quadrupole_splitting_mm_per_s": -0.37, "Vzz_1e21_V_per_m2": -2.39, "asymmetry": 0, "Vzz_axis": "along c"}}, "mean_isomer_shift_mm_per_s": -0.34}, "ground_state": {"method": "r²SCAN", "program": "dft", "energy_above_hull_meV_per_atom": 38, "magnetic_order": "none"}, "notes_on_the_results": {"notes": ["The parameters are for atoms at rest. Velocities are for the γ ray of 73 keV. The splitting has the sign of eQVzz, for the ground level's tabulated quadrupole moment Q of +751 mb (Stone, IAEA, INDC(NDS)-0833, 2021). A site's number counts its element's sites in the structure's order.", "At Ir2, a coarser mesh of k-points changes the quadrupole splitting by 0.03 mm/s.", "By Löwdin's projections in the DFT code, Ir1's d orbitals hold 8.17 electrons, and dxy + dx²−y² − (dxz + dyz)/2 − dz² is +0.02, with z along the axis of Vzz; Ir2's d orbitals hold 8.25 electrons, and dxy + dx²−y² − (dxz + dyz)/2 − dz² is +0.10, with z along the axis of Vzz; Ir3's d orbitals hold 8.23 electrons, and dxy + dx²−y² − (dxz + dyz)/2 − dz² is −0.08, with z along the axis of Vzz. These counts move charge from anions to cations, so they compare only between sites with like neighbours, and to about 0.03 electron. A positive imbalance makes Vzz more positive, but uneven p orbitals, which aren't counted, often outweigh it.", "The isomer shift is against Ir metal, from the density at the nucleus by a straight line that is fitted to the measured shifts of 7 sites. So few sites make the known error itself unsure, and five of them are complex ions, which we calculated in salts of our own choice."]}, "run_times": {"this_property": ["r²SCAN single point with electric field gradients (8 atoms, 3,528 k-points): 34 s on 4 vCPUs (Intel Xeon).", "r²SCAN single point with electric field gradients on a coarser k-mesh as a check (8 atoms, 1,694 k-points): 52 s on 4 vCPUs (Intel Xeon).", "r²SCAN single point (8 atoms, 768 k-points): 16 s on 4 vCPUs (AMD EPYC).", "Together these used 6.8 vCPU-minutes."]}}